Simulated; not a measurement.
{"formula": "Ga2Cr4O9", "space_group": "P-3c1", "property": "electronic permittivity and Born charges", "method": {"name": "HSE06 perturbation theory, with the ions held, on the structure from r²SCAN+U (U = 1 eV on Cr), in its magnetic order", "program": "dft", "known_error": "In our tests of HSE06 on 15 magnetic insulators, beside four in which it gave no value or didn't finish, the electronic permittivity was typically 6% from the measured one, and no crystal's mean error was much over 10%, except in two compounds of Eu, whose values were 20 and 51% too high."}, "notes": ["The indices and the reflectance, at normal incidence, hold well below the gap and above the vibrations, and the polarisability is by Clausius and Mossotti's relation. A single permittivity is a mean over directions, and the single index and the reflectance follow from the mean electronic permittivity. The principal indices are listed lowest first, and the birefringence is their spread.", "Tensors have x along a and y in the plane of a and b, and a Born tensor is that of the atom at its site's listed position, with a row for each direction of the field. An element's sites are numbered in the structure's order.", "The structure's stability wasn't tested in HSE06.", "The remaining notes are on the crystal's structure and ground state.", "In our tests on oxides, the gap in r²SCAN with a U missed measured ones by 0.5 eV on average, and was about as often too wide as too narrow.", "r²SCAN+U can choose the wrong magnetic order, or give one to a crystal that really has none."], "values": {"electronic_permittivity": 4.74, "refractive_index": 2.18, "principal_refractive_indices": [2.174, 2.174, 2.181], "birefringence": 0.007, "reflectance_below_the_gap": 0.137, "electronic_polarisability_Å3_per_formula_unit": 19.3, "electronic_permittivity_tensor": [[4.73, 0, 0], [0, 4.73, 0], [0, 0, 4.76]], "born_charges_e": [{"site": "Ga", "mean": 3.52, "tensor": [[3.55, 0.19, 0], [-0.19, 3.55, 0], [0, 0, 3.44]]}, {"site": "Cr1", "mean": 3.12, "tensor": [[3.19, -0.2, 0], [0.2, 3.19, 0], [0, 0, 2.99]]}, {"site": "Cr2", "mean": 3.22, "tensor": [[3.08, -0.11, 0], [0.11, 3.08, 0], [0, 0, 3.5]]}, {"site": "O1", "mean": -2.25, "tensor": [[-2.24, 0, 0], [0, -2.26, 0.75], [0, 0.92, -2.24]]}, {"site": "O2", "mean": -2.16, "tensor": [[-2.11, -0.38, 0.56], [-0.37, -2.18, -0.22], [0.68, -0.26, -2.19]]}]}, "structure": {"cell": {"a": 4.985, "c": 13.543}, "sites": [["Ga", "4c", 0, 0, 0.1478], ["Cr", "4d", "1/3", "2/3", 0.0139], ["Cr", "4d", "1/3", "2/3", 0.3167], ["O", "6f", 0.3031, 0, 0.25], ["O", "12g", 0.0284, 0.3601, 0.9165]], "relaxed_in": "r²SCAN+U (U = 1 eV on Cr)", "starting_structure": "a calculated one from the Alexandria database"}, "ground_state": {"method": "r²SCAN+U", "program": "dft", "energy_above_hull_meV_per_atom": 17, "magnetic_order": "antiferromagnetic"}, "run_times": {"this_property": ["HSE06 single point (30 atoms, 36 k-points, spin-polarised): 47 s on 16 vCPUs (AMD EPYC).", "HSE06 DFPT permittivity and Born charges with their ground state (30 atoms, 36 k-points, further k-points of its own for the field's response, spin-polarised): 13 min on 32 vCPUs (Intel Xeon).", "Together these used 6.9 vCPU-hours."]}}